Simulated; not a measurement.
{"film": "porous organosilicate glass (SiCOH) with two methyl groups to three Si", "guest": "In", "charge": "+1", "method": "Plane-wave PAW DFT in our DFT code, at Γ, in fixed periodic cells with one added atom of the guest. Many starts were proposed by a learned potential, and r²SCAN found every structure here, with a cutoff of 330 eV, coarse grids and a held total spin. Energies are single points at those structures, with a free spin and the program's search for lower electronic states, in r²SCAN, r²SCAN+rVV10 and PBEsol at 570 eV, and in HSE06 and DD-PBE0 at 510 eV. (The cutoffs are smooth, and the program's warnings quote their upper ends, 10% higher.) Another method may prefer another site, spin or path than r²SCAN's. DD-PBE0 is PBE0 with 1/ε∞ of exact exchange, here 0.54. A full shell with a wide gap was tested for a magnetic state only in r²SCAN. There is no spin–orbit coupling, and no thermal or zero-point term. A cell's highest filled and lowest empty Kohn–Sham levels are given where they lie at the guest, shifted for its images, which can put them outside the gap.", "cells": "The film is modelled by 5 periodic cells, with no surface, which were chosen from 12 for a low energy and a wide gap. Each was built from chosen groups, with no dangling bond, by Wooten, Winer and Weaire's bond switching on our own rough springs, at a chosen 1.12 g/cm³ and around a pore about 1 nm wide, so its chemistry is assumed, and a deposited film has more defects. The learned potential PET-MAD-S 1.6 then relaxed each, with or without a brief anneal, and kept whichever of 50 or more local disturbances lowered it, and r²SCAN+rVV10 relaxed it to zero stress. This record uses 3 of them.", "check_against_measurements": "This film and charge haven't been checked. In the method's main check, which it missed, singly charged ions' barriers in SiO₂ and As₂Se₃ were about a quarter too low. Six looser comparisons were from 56% too low to 31% too high, and four disputed or doubtful measurements were missed by factors of 2 to 9.", "known_errors": "Cells' barriers scatter by a median 21% of their mean. A missed chain leaves a barrier too high, and a missed site too low. Searched twice as hard from another seed, 11 barriers under 2.8 eV moved by a mean of 7% (37% at worst). Higher ones are usually too high: 11 moved by a mean of 12% (39% at worst), mostly downwards. The RPA, at r²SCAN's structures, differed from 113 full shells' barriers by a mean of 4%, and VASP's r²SCAN from 14 barriers by 1%. In cells four times as large, 9 barriers at charge +1 moved by a mean of 1.4%, and 3 other saddles weren't found again. Real films have rarer and deeper traps, and other defects, than a few small cells do.", "film_alone": {"atoms_in_a_cell": {"Si": 27, "C": 18, "O": 45, "H": 54}, "density_g_per_cm3": 1.29, "r²SCAN_permittivity_at_Γ_as_a_median_of_three_cells": {"static": 2.59, "optical": 1.85}, "gap_at_Γ_eV": {"r²SCAN": 6.39, "r²SCAN+rVV10": 6.26, "PBEsol": 5.65, "HSE06": 7.02, "DD-PBE0": 10.24}}, "definitions": "A cell's barrier is the highest top on the lowest chain of hops found that takes the guest from its lowest site to a site at least 10 Å away, and counts from the lowest site. The search, in r²SCAN, pulled the guest from the low sites in many directions, ran elastic bands between some of them, converged the saddles that mattered, and relaxed to both sides of each. The other methods were run only at the first site and r²SCAN's one or two highest tops, so they can miss their own highest. It's that atom's own barrier, with no field and no other defect. The charge is the whole cell's, and the barrier has no correction for its images. The film's strain energy is that of its atoms as they stand, with the guest taken away, over the untouched film. Its lasting change compares the last site with the first, each emptied and relaxed. Two of the film's atoms count as bonded up to 0.33 Å over their covalent radii's sum, unless both are Si, Ge, B or P and they share two or more N, O or C neighbours. A bond is listed as broken or made only if their distance also changes by over 0.5 Å, and a metal's contacts with metals, Si or Ge aren't listed.", "this_charge's_mean_energy_over_the_stablest_at_mid-gap_eV": {"r²SCAN": 0.0, "HSE06": 0.0}, "mean_barrier_eV": {"r²SCAN": 0.42, "r²SCAN+rVV10": 0.46, "PBEsol": 0.41, "HSE06": 0.36, "DD-PBE0": 0.37}, "methods_spread_percent_of_r²SCAN's": 24, "methods_agree_on_the_cells'_order": true, "rates": {"about": "log₁₀ of the rate a second of such a move, from each method's mean barrier, with an assumed prefactor of 10¹³ a second, no field, and the film and the charge unchanged. An error of 0.2 eV is 1.5 powers of ten at 400 °C.", "100 °C": {"r²SCAN": 7.3, "r²SCAN+rVV10": 6.8, "PBEsol": 7.5, "HSE06": 8.1, "DD-PBE0": 8.0, "r²SCAN's_slowest_and_fastest_cells": [6.3, 8.5]}, "400 °C": {"r²SCAN": 9.9, "r²SCAN+rVV10": 9.6, "PBEsol": 9.9, "HSE06": 10.3, "DD-PBE0": 10.2, "r²SCAN's_slowest_and_fastest_cells": [9.3, 10.5]}}, "by_cell": {"cell 1": {"search": "139 pulls and 6 bands met 67 sites and 14 converged saddles, in 7,656 force calls, of which the last 3,624 gained little or nothing.", "barrier_eV": {"r²SCAN": 0.49, "r²SCAN+rVV10": 0.51, "PBEsol": 0.47, "HSE06": 0.46, "DD-PBE0": 0.45}, "r²SCAN": {"lowest_site": {"film's_bonds_changed": "none", "neighbours_Å": "O 2.65", "guest's_Bader_charge_e": 0.9, "cell's_moment_μB": 0, "lowest_empty_level": {"over_the_film's_valence_edge_eV": 4.01, "share_on_the_guest": 0.62}, "film's_strain_energy_eV": 0.37, "atoms_within_3.6_Å_of_the_guest_xyz": "O 1.13 2.37 0.38; O 1.31 -0.93 -2.34; O 2.52 0.99 -1.20; O 0.80 -1.47 2.50; H -2.21 -0.14 2.36; O 0.60 1.02 3.21; O -0.91 2.72 1.93; Si 2.83 -0.38 -2.02; Si 2.49 2.48 -0.56; H -0.99 -2.93 -1.79"}, "highest_top": {"distance_from_the_lowest_site_Å": 10.3, "film's_bonds_changed_since_then": "none", "neighbours_Å": "O 2.64", "guest's_Bader_charge_e": 0.91, "cell's_moment_μB": 0, "lowest_empty_level": {"over_the_film's_valence_edge_eV": 3.6, "share_on_the_guest": 0.61}, "film's_strain_energy_eV": 0.42, "atoms_within_3.6_Å_of_the_guest_xyz": "O 1.78 -0.80 1.77; H 2.14 1.55 -0.56; O -1.66 0.64 -2.13; H -1.11 -2.38 -1.30; H 1.33 2.84 0.39; O 2.60 -1.88 -0.42; C 1.95 2.63 -0.49; C -2.07 -2.13 -1.76; Si 2.54 -2.13 1.18; H -2.80 -1.91 -0.98"}, "hops": [{"top_eV": 0.27, "top_is": "the highest point of a pull or a band, as no saddle converged", "neighbours_at_the_top_Å": "none (the nearest is O at 2.69)", "next_site_eV": 0.05, "neighbours_there_Å": "none (the nearest is O at 2.79)", "guest_moves_Å": 3.7, "film's_largest_move_Å": 2.3}, {"top_eV": 0.31, "neighbours_at_the_top_Å": "none (the nearest is O at 2.73)", "next_site_eV": 0.08, "neighbours_there_Å": "O 2.52, O 2.64", "guest_moves_Å": 4.1, "film's_largest_move_Å": 3.0, "lesser_sites_passed": 2}, {"top_eV": 0.49, "neighbours_at_the_top_Å": "O 2.64", "next_site_eV": 0.14, "neighbours_there_Å": "O 2.62", "guest_moves_Å": 5.6, "film's_largest_move_Å": 2.5, "lesser_sites_passed": 1}], "film's_bonds_changed_at_the_end": "none", "lasting_change_in_the_film_eV": 0.08}}, "cell 2": {"search": "148 pulls and 5 bands met 34 sites and 9 converged saddles, in 4,395 force calls, of which the last 3,592 gained little or nothing.", "barrier_eV": {"r²SCAN": 0.33, "r²SCAN+rVV10": 0.4, "PBEsol": 0.31, "HSE06": 0.23, "DD-PBE0": 0.26}, "r²SCAN": {"lowest_site": {"film's_bonds_changed": "none", "neighbours_Å": "none (the nearest is O at 2.69)", "guest's_Bader_charge_e": 0.88, "cell's_moment_μB": 0, "highest_filled_level": {"over_the_film's_valence_edge_eV": -0.87, "share_on_the_guest": 0.56}, "lowest_empty_level": {"over_the_film's_valence_edge_eV": 4.11, "share_on_the_guest": 0.6}, "film's_strain_energy_eV": 0.41, "atoms_within_3.6_Å_of_the_guest_xyz": "O -1.02 2.03 1.45; O 2.44 0.81 0.94; O 1.22 2.41 -0.61; O 2.30 -1.70 0.42; O -2.76 1.10 -0.20; H 0.60 -2.09 -2.25; Si -2.11 2.48 0.31; H 1.87 -0.89 -2.55; Si 2.89 -0.65 1.52; Si 2.61 2.30 0.28; O -1.27 3.12 -0.92; C 1.68 -1.95 -2.36; O 0.37 1.01 3.37"}, "highest_top": {"distance_from_the_lowest_site_Å": 8.5, "film's_bonds_changed_since_then": "none", "neighbours_Å": "O 2.46", "guest's_Bader_charge_e": 0.88, "cell's_moment_μB": 0, "lowest_empty_level": {"over_the_film's_valence_edge_eV": 3.74, "share_on_the_guest": 0.62}, "film's_strain_energy_eV": 0.51, "atoms_within_3.6_Å_of_the_guest_xyz": "O 1.62 1.03 -1.54; H 0.89 -2.52 -0.15; O 0.43 2.66 -0.05; H -2.70 0.99 0.12; H -1.53 1.56 2.19; H -2.97 -0.69 0.66; H -0.10 -2.84 1.30; C 0.12 -3.16 0.28; H -0.79 -3.08 -0.33; Si 1.23 2.62 -1.47; C -3.39 0.15 0.10; O 1.20 -0.91 -3.15; Si 2.38 0.08 -2.67; C -0.97 2.47 2.42"}, "hops": [{"top_eV": 0.09, "top_is": "the highest point of a pull or a band, as no saddle converged", "neighbours_at_the_top_Å": "O 2.60", "next_site_eV": 0.03, "neighbours_there_Å": "O 2.56, O 2.64", "guest_moves_Å": 2.2, "film's_largest_move_Å": 0.8}, {"top_eV": 0.18, "neighbours_at_the_top_Å": "O 2.43", "next_site_eV": 0.05, "neighbours_there_Å": "O 2.50, O 2.59", "guest_moves_Å": 4.6, "film's_largest_move_Å": 0.9}, {"top_eV": 0.33, "neighbours_at_the_top_Å": "O 2.46", "next_site_eV": 0.15, "neighbours_there_Å": "O 2.61, O 2.62", "guest_moves_Å": 3.5, "film's_largest_move_Å": 1.3, "lesser_sites_passed": 2}, {"top_eV": 0.33, "neighbours_at_the_top_Å": "O 2.65", "next_site_eV": 0.29, "neighbours_there_Å": "O 2.65", "guest_moves_Å": 2.8, "film's_largest_move_Å": 0.6}], "film's_bonds_changed_at_the_end": "none", "lasting_change_in_the_film_eV": 0.0}}, "cell 3": {"search": "152 pulls and 10 bands met 47 sites and 18 converged saddles, in 5,921 force calls, of which the last 3,757 gained little or nothing.", "barrier_eV": {"r²SCAN": 0.44, "r²SCAN+rVV10": 0.45, "PBEsol": 0.44, "HSE06": 0.39, "DD-PBE0": 0.4}, "r²SCAN": {"lowest_site": {"film's_bonds_changed": "none", "neighbours_Å": "O 2.62, O 2.65", "guest's_Bader_charge_e": 0.87, "cell's_moment_μB": 0, "highest_filled_level": {"over_the_film's_valence_edge_eV": -0.95, "share_on_the_guest": 0.56}, "lowest_empty_level": {"over_the_film's_valence_edge_eV": 4.17, "share_on_the_guest": 0.55}, "film's_strain_energy_eV": 0.52, "atoms_within_3.6_Å_of_the_guest_xyz": "O -0.92 -1.88 -1.58; O 1.55 -1.89 -1.03; O -1.15 -1.62 1.83; O 0.11 0.34 2.94; H 2.57 -0.75 1.68; Si 0.48 -2.58 -2.09; H -3.17 0.26 -1.32; Si -1.00 -0.80 3.25"}, "highest_top": {"distance_from_the_lowest_site_Å": 7.0, "film's_bonds_changed_since_then": "none", "neighbours_Å": "O 2.50", "guest's_Bader_charge_e": 0.89, "cell's_moment_μB": 0, "lowest_empty_level": {"over_the_film's_valence_edge_eV": 3.33, "share_on_the_guest": 0.68}, "film's_strain_energy_eV": 0.54, "atoms_within_3.6_Å_of_the_guest_xyz": "O 2.13 0.54 1.20; H -1.89 0.08 2.21; O 2.70 -0.42 -1.10; H 1.62 2.46 -1.17; Si 3.12 0.81 -0.11; O 0.71 1.98 2.79; H -3.32 0.03 1.16; C -2.87 0.52 2.02; O -2.38 2.67 0.24"}, "hops": [{"top_eV": 0.38, "neighbours_at_the_top_Å": "O 2.52", "next_site_eV": 0.18, "neighbours_there_Å": "O 2.53, O 2.56", "guest_moves_Å": 4.6, "film's_largest_move_Å": 0.8, "lesser_sites_passed": 1}, {"top_eV": 0.44, "neighbours_at_the_top_Å": "O 2.50", "next_site_eV": 0.05, "neighbours_there_Å": "O 2.49", "guest_moves_Å": 7.5, "film's_largest_move_Å": 2.6, "lesser_sites_passed": 4}, {"top_eV": 0.38, "neighbours_at_the_top_Å": "O 2.60", "next_site_eV": 0.37, "neighbours_there_Å": "O 2.62", "guest_moves_Å": 2.2, "film's_largest_move_Å": 1.1}], "film's_bonds_changed_at_the_end": "none", "lasting_change_in_the_film_eV": -0.05}}}, "run_times": ["further relaxations at one charge, in r²SCAN at the searches' cutoff, in our DFT code, 3 runs (145 atoms): 987 to 1,198 s each on 8 vCPUs (AMD EPYC).", "a stretch of the search for hops, in r²SCAN at the searches' cutoff, in our DFT code, 5 runs (145 atoms): 4,520 to 8,178 s each on 16 vCPUs (AMD EPYC, Intel Xeon).", "single points in r²SCAN, with the search for lower states, in our DFT code, 9 runs (144 to 145 atoms): 68 to 1,133 s each on 8 vCPUs (AMD EPYC, Intel Xeon).", "single points in r²SCAN, then r²SCAN+rVV10, then PBEsol, with the search for lower states, in our DFT code, 9 runs (145 atoms): 72 to 471 s each on 8 vCPUs (AMD EPYC, Intel Xeon).", "single points in HSE06, then DD-PBE0, with the search for lower states, in our DFT code, 7 runs (145 atoms): 16 to 36 s each on one H100.", "relaxations of the film with the guest taken out, in r²SCAN at the searches' cutoff, in our DFT code, 3 runs (144 atoms): 240 to 400 s each on 4 vCPUs (AMD EPYC, Intel Xeon).", "single points in HSE06, then DD-PBE0, with the search for lower states, in our DFT code, 2 runs (145 atoms): 419 to 430 s each on 16 vCPUs (Intel Xeon)."]}